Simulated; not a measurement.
{"formula": "Sc5BSe4", "space_group": "I4/m", "property": "surface energy and work function", "of": {"face": "(1 0 1)", "termination": "half a plane of Sc, with Se at 0.42 Å beneath it as cut"}, "method": {"name": "r²SCAN on a slab", "program": "dft", "known_error": "In our r²SCAN tests, work functions were 0.2 eV too low on average and up to 0.7 (37 faces of 16 crystals), and five elements' mean surface energies within 21% of measurement; compounds' are untested."}, "notes": ["The surface stress is rough: in our test on one face of a metal, it went from 0.8 to 1.9 N/m with the mesh and the thickness.", "The cut leaves half of one plane on each side, and a face that ends in a whole plane can have very different values.", "The cut breaks 18.6 Sc–Se (2.70 to 2.97 Å), 9.3 Sc–Sc (3.57 Å) and 2.3 Sc–B (2.67 Å) bonds per nm², for the two new faces together.", "The slab is bare and stoichiometric. A learned potential (PET-OMat) chose its cut and starting positions, from which r²SCAN relaxed it. A reconstruction may have been missed, and no other thickness was tried."], "values": {"surface_energy_J_per_m2": 1.07, "work_function_eV": 3.33, "tensile_surface_stress_averaged_over_directions_N_per_m": 0.8, "outer_atoms_move_out_from_slab_middle_A": {"Sc": -0.51}}, "structure": {"cell": {"a": 8.534, "c": 5.348}, "sites": [["Sc", "2a", 0, 0, 0], ["Sc", "8h", 0.2375, 0.4103, 0], ["B", "2b", 0, 0, 0.5], ["Se", "8h", 0.0937, 0.696, 0]], "relaxed_in": "r²SCAN", "starting_structure": "a calculated one from the Alexandria database", "slab": {"atoms": 60, "thickness_A": 13.6, "surface_cell": {"a": 6.6, "b": 13.2, "gamma": 99.4}}}, "ground_state": {"method": "r²SCAN", "program": "dft", "energy_above_hull_meV_per_atom": 26, "magnetic_order": "none"}, "notes_on_the_results": {"notes": ["Another cut of this face gives 1.07 J/m², as the mean of its two sides."]}, "run_times": {"this_property": ["The learned potential PET-OMat, first guess at the structure, which DFT may not use (10 atoms): 8 s on 4 vCPUs (AMD EPYC).", "The learned potential PET-OMat, screening and relaxations of candidate slabs, 3 runs (at most 112 atoms): from 31 s (1 face) to 3.1 min (14 faces) on 16 vCPUs, summing to 4.5 min.", "r²SCAN relaxation in a fixed cell, 4 runs (cell with vacuum): from 29 s (30 atoms, 49 k-points, 4 steps) to 1.8 min (60 atoms, 18 k-points, 5 steps) on 16 vCPUs, summing to 3.8 min.", "r²SCAN single point, 8 runs: from 24 s (10 atoms, 11×11×11 k-mesh) to 2.5 min (60 atoms, 45 k-points, cell with vacuum) on 16 vCPUs, summing to 7.2 min.", "Together these used 4.2 vCPU-hours.", "These runs were for 4 cuts of its faces together."]}}